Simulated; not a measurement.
{"formula": "AgHg2InS4", "space_group": "Cm", "property": "Seebeck coefficient against doping and temperature", "of": {"carriers": "holes"}, "method": {"name": "Boltzmann equation at a constant relaxation time, on r²SCAN's bands with spin–orbit coupling and without rVV10", "program": "The DFT code and BoltzTraP2 26.3.1", "known_error": "In our tests on six undoped semimetals at 300 K, it had the wrong sign in four, and missed the measured coefficients by 9 to 177 μV/K. In later tests with the DFT code on ScAs and WSi₂, whose bands overlap by over 1 eV, it had the right signs, and missed their small coefficients by up to 7 μV/K. In our tests on 18 doped crystals with gaps under 1 eV in r²SCAN, it missed 76 measured coefficients by 24 μV/K in the median, and nine in ten by under 100."}, "notes": ["BoltzTraP2 interpolated the bands from 426 k-points that symmetry leaves distinct, and misses further points near the edges by about 2 meV.", "The undoped values hang on the gap, and the coefficient above all on the assumption that electrons and holes have the same relaxation time.", "Each mass is that of one parabolic band with as many holes and the same conductivity or Seebeck coefficient. Those are of the holes alone, and count the undoped crystal's own among them.", "While one sign of carrier conducts, the coefficient depends on how the relaxation time changes with energy, and not on its length. The second set of values has scattering in proportion to the density of states, which in doped crystals missed measurements by more, nearly always falling short, and sometimes had the wrong sign.", "The highest power factor is sought among the dopings of 10¹⁷ to 10²¹ per cm³ that give the coefficient the carriers' own sign, and leave the Fermi level within 0.5 eV of the gap.", "Doping only moves the Fermi level in the static crystal's bands, which is crude at 10²¹ per cm³. Phonon drag and polarons are left out, and whether the crystal can be so doped or so heated isn't calculated.", "The remaining notes are on the crystal's structure and ground state.", "r²SCAN+rVV10 puts Cu's and Ag's filled d levels too high, so such a compound's gap is typically 0.6 to 1.1 eV too narrow, and can close."], "caution": "Some of these results are doubtful; see the notes after them.", "values": {"net_doping_per_cm3": [1e+18, 1e+19, 1e+20, 1e+21], "seebeck_coefficient_microvolt_per_K": {"300 K": [-13, 264, 142, 44], "600 K": [-71, 32, 213, 84], "900 K": [-73, -42, 182, 117]}, "seebeck_coefficient_with_scattering_by_density_of_states_microvolt_per_K": {"300 K": [-145, -197, 34, 27], "600 K": [-75, -107, -160, 36], "900 K": [-61, -73, -137, -17]}, "seebeck_coefficient_by_axis_microvolt_per_K": {"best conducting": {"300 K": [86, 277, 141, 48], "600 K": [8, 142, 224, 82], "900 K": [7, 58, 231, 110]}, "second": {"300 K": [-169, 236, 158, 3], "600 K": [-146, -143, 178, 61], "900 K": [-138, -141, 60, 128]}, "third": {"300 K": [-130, 148, 126, 50], "600 K": [-131, -92, 127, 147], "900 K": [-128, -123, -5, 193]}}, "conductivity_over_relaxation_time_1e18_per_ohm_m_s": {"300 K": [0.22, 0.48, 3.6, 21], "600 K": [1.2, 1.0, 3.0, 20], "900 K": [2.7, 2.4, 3.0, 19]}, "conductivity_over_relaxation_time_by_axis_1e18_per_ohm_m_s": {"best conducting": {"300 K": [0.39, 1.2, 8.9, 56], "600 K": [1.7, 1.7, 7.3, 52], "900 K": [3.4, 3.4, 6.8, 47]}, "second": {"300 K": [0.15, 0.14, 1.2, 5.6], "600 K": [1.0, 0.66, 0.98, 5.1], "900 K": [2.4, 1.9, 1.2, 5.0]}, "third": {"300 K": [0.13, 0.11, 0.67, 2.2], "600 K": [0.93, 0.63, 0.55, 3.0], "900 K": [2.1, 1.8, 0.98, 3.9]}}, "undoped_seebeck_coefficient_microvolt_per_K": {"300 K": -97, "600 K": -79, "900 K": -75}, "undoped_seebeck_coefficient_with_scattering_by_density_of_states_microvolt_per_K": {"300 K": -112, "600 K": -71, "900 K": -60}, "undoped_seebeck_coefficient_by_axis_microvolt_per_K": {"best conducting": {"300 K": -32, "600 K": -6, "900 K": 1}, "second": {"300 K": -168, "600 K": -144, "900 K": -137}, "third": {"300 K": -156, "600 K": -132, "900 K": -128}}, "undoped_conductivity_over_relaxation_time_1e18_per_ohm_m_s": {"300 K": 0.29, "600 K": 1.3, "900 K": 2.7}, "undoped_conductivity_over_relaxation_time_by_axis_1e18_per_ohm_m_s": {"best conducting": {"300 K": 0.44, "600 K": 1.7, "900 K": 3.5}, "second": {"300 K": 0.23, "600 K": 1.1, "900 K": 2.4}, "third": {"300 K": 0.2, "600 K": 0.99, "900 K": 2.2}}, "undoped_carriers_of_each_sign_per_cm3": {"300 K": 7.1e+17, "600 K": 4.7e+18, "900 K": 1.3e+19}, "fermi_level_below_the_valence_band_top_eV": {"300 K": [-0.08, -0.03, 0.05, 0.2], "600 K": [-0.16, -0.12, 0.0, 0.19], "900 K": [-0.23, -0.2, -0.06, 0.17]}, "conductivity_mass_in_electron_masses": {"300 K": [0.6, 0.62, 0.78, 1.3], "600 K": [0.91, 0.92, 0.99, 1.4], "900 K": [1.1, 1.1, 1.2, 1.5]}, "seebeck_mass_in_electron_masses": {"300 K": [1.0, 1.1, 1.2, 1.5], "600 K": [1.3, 1.3, 1.4, 1.5], "900 K": [1.4, 1.4, 1.4, 1.5]}, "highest_power_factor_over_relaxation_time_1e10_W_per_m_K2_s": {"300 K": 7.4, "600 K": 18, "900 K": 27}, "doping_at_that_power_factor_per_cm3": {"300 K": 2e+20, "600 K": 4e+20, "900 K": 6e+20}, "seebeck_coefficient_at_that_power_factor_microvolt_per_K": {"300 K": 115, "600 K": 143, "900 K": 145}, "gap_of_these_bands_eV": 0.07}, "structure": {"cell": {"a": 15.122, "b": 4.122, "c": 7.157, "beta": 116.71}, "sites": [["Ag", "2a", 0, 0, 0], ["Hg", "2a", 0.2372, 0, 0.8821], ["Hg", "2a", 0.75, 0, 0.4318], ["In", "2a", 0.4938, 0, 0.464], ["S", "2a", 0.0462, 0, 0.6952], ["S", "2a", 0.3098, 0, 0.2952], ["S", "2a", 0.5638, 0, 0.2175], ["S", "2a", 0.8135, 0, 0.818]], "relaxed_in": "r²SCAN+rVV10", "starting_structure": "a calculated one, made by putting other elements into a structure from the Materials Project or the Crystallography Open Database and relaxing it with the learned potential PET-OMat"}, "ground_state": {"method": "r²SCAN+rVV10", "program": "dft", "energy_above_hull_meV_per_atom": 42, "magnetic_order": "none"}, "notes_on_the_results": {"notes": ["The undoped crystal's own electrons and holes change the coefficient by 10 μV/K or more up to 10¹⁹ per cm³ at 300 K, up to 10²⁰ at 600 K and up to 10²⁰ at 900 K, and the second set's often at heavier doping and lower temperature too. Those values, of which some even have their sign reversed, hang on the gap, and on giving electrons and holes the same relaxation time. r²SCAN usually makes a gap too narrow. HSE06 gives these bands a gap of 0.68 eV.", "The bands have a gap of 0.07 eV, against a gap of 0.08 eV without spin–orbit coupling. A narrow gap or an overlap can change much with the method, and these results with it.", "Within 0.3 eV of their top, the valence bands have maxima at Γ (one valley), at a point near k = (0.07, 0.03, −0.07) (one valley, in one spin–orbit branch, 0.26 eV lower) and at Γ (one valley, in one spin–orbit branch, 0.27 eV lower). Here k is in the reciprocal axes of the conventional cell. Valleys with a barrier of under 15 meV between them count as one. Where the coupling parts the spins, a valley that is named for a point may lie beside it.", "If the real crystal has a gap, even HSE06 may leave it too narrow or closed, since the structure was relaxed without one, which can move the bonds that set it.", "The values without an axis are for grains of all orientations side by side. In so low a symmetry the axes are the conductivity's principal ones, which are found anew at each doping and temperature. It can conduct under 5% as well along the third as it does at best, so the coefficient there is of little use, and a few carriers of the other sign can set it."]}, "run_times": {"this_property": ["r²SCAN single point, 2 runs (8 atoms): 7 s (48 k-points) and 52 s (480 k-points) on 4 vCPUs (Intel Xeon).", "r²SCAN single point with band energies, 2 runs (8 atoms, 240 k-points): 39 s (bands at 5 k-points) and 75 s (bands at 296 k-points) on 4 vCPUs (Intel Xeon).", "r²SCAN+SOC single point with band energies, 4 runs (8 atoms, 288 k-points): from 32 s (bands at 60 k-points) to 63 s (bands at 205 k-points) on 16 vCPUs (AMD EPYC), summing to 3.1 min.", "BoltzTraP2, band interpolation and Boltzmann transport (8 atoms, 12 bands, 426 irreducible k-points): 22 s on 4 vCPUs (AMD EPYC).", "BoltzTraP2, band interpolation and search for valleys (8 atoms, 12 bands, 426 irreducible k-points): 18 s on 4 vCPUs (AMD EPYC).", "Together these used 63 vCPU-minutes."]}}